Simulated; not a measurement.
{"formula": "Ru2MnSi", "space_group": "Fm-3m", "property": "relaxed structure and ground state", "method": {"name": "r²SCAN+D4", "program": "dft", "in_general": "The crystal is relaxed with density functional theory in a plane-wave PAW code, using r²SCAN+D4, with spin. That is r²SCAN, a meta-GGA functional, with the D4 correction for dispersion forces. DFT starts from a learned potential's guess (PET-MAD or PET-OMat) where that lies near the starting structure, and from the starting structure too where the guess goes far. A few collinear magnetic orders are tried wherever a moment survives, and the relaxation keeps the starting symmetry unless such an order lowers it. All this is at 0 K, for perfectly ordered crystals, without zero-point energy, spin–orbit coupling or a Hubbard U. D4 adds an attraction between pairs of atoms, whose strength goes by their elements, their numbers of neighbours and their estimated charges, and a term for triples. For many elements the pairs' strength can change abruptly with the number of neighbours, which put steps of up to 40 meV per atom in the energies of their measured crystals as we scaled the cells. Such steps turned up with Be, Na, Mg, K, Ca, Cr, Mn, Fe, Co, Ni, Rb, Sr, Tc, Ru, Pd, In, Sn, Cs, Ba, Eu, Re, Os, Tl and Pb, though seldom with some of them. Smaller ones, of up to about 7 meV per atom, also turned up with some of the other elements, most often Mo and W.", "caveats": ["In our tests, without D4, r²SCAN made most magnetic metals' net moments too large, a few by over half. A weak moment can be several times too large, and even a large one may not be real."]}, "notes": ["In our tests, without D4, r²SCAN made most magnetic metals' net moments too large, a few by over half. A weak moment can be several times too large, and even a large one may not be real.", "The dispersion term of r²SCAN+D4 can change abruptly with an atom's number of neighbours. As we scaled measured crystals' cells, this put steps of up to 36 meV per atom in the energies of some with Mn, and of up to 19 meV per atom in the energies of some with Ru. We didn't check this crystal or its elements' references for such a step. One could make its cell and energy wrong."], "caution": "Some of these results are doubtful; see the notes after them.", "values": {"volume_Å3_per_atom": 12.63, "density_g_per_cm3": 9.37, "formation_energy_eV_per_atom": -0.593, "band_gap_eV": 0.0, "magnetic_order": "antiferromagnetic", "net_spin_moment_μB_per_formula_unit": 0.0, "largest_atomic_spin_moment_μB": 3.27}, "structure": {"cell": {"a": 5.869}, "sites": [["Ru", "8c", 0.25, 0.25, 0.25], ["Mn", "4a", 0, 0, 0], ["Si", "4b", 0.5, 0.5, 0.5]], "relaxed_in": "r²SCAN+D4", "starting_structure": "a calculated one from the Materials Cloud three-dimensional crystals database, as copied in the data set Massive Atomic Diversity", "before_relaxation": {"space_group": "Fm-3m", "cell": {"a": 5.844}, "sites": [["Ru", "8c", 0.25, 0.25, 0.25], ["Mn", "4a", 0, 0, 0], ["Si", "4b", 0.5, 0.5, 0.5]]}}, "notes_on_the_results": {"notes": ["Relaxed Ru₂MnSi: space group Fm-3m, 4 atoms in the primitive cell, 12.63 Å³ per atom, 9.37 g/cm³", "Neighbours: Ru has 4 Mn at 2.54 Å, 4 Si at 2.54 Å and 6 Ru at 2.93 Å. Mn has 8 Ru at 2.54 Å and 6 Si at 2.93 Å. Si has 8 Ru at 2.54 Å and 6 Mn at 2.93 Å.", "Formation energy: −0.593 eV per atom, from hcp Ru (space group P6_3/mmc), antiferromagnetic δ-Mn (space group Im-3m, not its usual form) and Si (space group Fd-3m).", "Magnetism: antiferromagnetic, with no net moment. Spins are opposed in half of the Mn–Mn pairs at 4.15 Å and in all at 5.87 Å. The spins form alternating (111) layers, 3.4 Å apart. The moments within atomic spheres, whose radii are about 0.4 of each atom's shortest bond and so grow with it, are Ru ±0.08, Mn ±3.27 μB.", "This is the lowest state found from four collinear starts. On the structure relaxed from parallel spins, rougher runs with fewer k-points give the states these energies in meV per Mn, by the share of Mn–Mn pairs that are opposed: this order (half at 4.15 Å and all at 5.87 Å), −75; parallel, 0; 2/3 at 4.15 Å and none at 5.87 Å, +41; 2/3 at 4.15 Å and 1/3 at 5.87 Å, +64. With each relaxed and with the full k-points, this state lies 78 meV per Mn below parallel spins.", "This order shifts atoms by up to 0.01 Å, which is averaged out in the structure above.", "Band gap (r²SCAN+D4): none, so it is a metal. The density of states at the Fermi level, averaged over about 0.1 eV, is 0.49 per eV per atom."]}, "run_times": {"this_calculation": ["r²SCAN+D4 single point, 8 runs (spin-polarised): from 6 s (4 atoms, 6×6×6 k-mesh) to 15 s (8 atoms, 864 k-points) on 4 vCPUs, summing to 80 s.", "r²SCAN+D4 relaxation (4 atoms, 9×9×9 k-mesh, spin-polarised, 5 steps): 6 s on 4 vCPUs (AMD EPYC).", "r²SCAN+D4 relaxation, 2 runs (spin-polarised): 7 s (4 atoms, 16×16×16 k-mesh, 2 steps) and 10 s (8 atoms, 392 k-points, 4 steps) on 16 vCPUs.", "r²SCAN+D4 single point with band energies (8 atoms, 864 k-points, bands at 213 k-points, spin-polarised): 18 s on 16 vCPUs (AMD EPYC).", "Together these used 15 vCPU-minutes."]}}